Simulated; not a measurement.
{"formula": "Ba2PdGa5", "space_group": "Cmcm", "property": "optical response and colour of a metal", "method": {"name": "r²SCAN", "program": "dft", "known_error": "In our tests on 21 metals, its reflectance near 633 nm missed the measured one by 4 percentage points in the median, but by 19 to 28 in copper, TiN and AuAl₂, and in an earlier test by 38 in VN."}, "notes": ["The spectrum is that of independent particles, without local fields or spin–orbit coupling. The free electrons' damping isn't calculated, but taken as 0.1 eV. The transitions between bands are smeared by 0.1 eV, and their lifetimes, which would smooth peaks and dips, are left out.", "A reflectance is a flat surface's at normal incidence, and the colour is that of its mirror reflection in daylight. They and ε are means over polarisations. The film is free-standing and has that mean ε, and the sunlight is AM1.5G. The sphere is far smaller than the wavelength, and a value for a range is a mean over photon energy. The dip is the lowest clear local minimum from 390 to 750 nm, and its place is only rough.", "The lowest plasmon is taken as the first energy at which ε₁ rises through zero with an ε₂ under 2, or under 5 if that zero is sharp. The strongest peak of energy loss can lie far higher. Over 8 eV ε₁ often grazes zero, so the plasmon can be many eV wide, and another zero could have counted. Its energy hasn't been tested against measurement."], "values": {"unscreened_plasma_energy_of_free_electrons_eV": 2.86, "least_unscreened_plasma_energy_over_polarisations_eV": 1.73, "polarisation_of_plasmon_and_onset": "along c", "lowest_plasmon_eV": 11.33, "interband_onset_eV": null, "reflectance_percent": {"450 nm": 51, "550 nm": 54, "633 nm": 55, "650 nm": 55}, "permittivity_at_633_nm": {"ε1": -1.0, "ε2": 20}, "dip_in_reflectance": {"wavelength_nm": 440, "reflectance_percent": 51}, "interband_ε2": {"0.5 eV": 77, "0.75 eV": 52, "1 eV": 42, "1.25 eV": 32, "1.5 eV": 24, "2 eV": 19, "3 eV": 16, "5 eV": 5.3}, "plasmonic_quality_−ε1/ε2_at_633_nm": 0.05, "colour_CIELAB": {"L*": 78, "a*": -1, "b*": 1, "C*": 1}, "sunlight_absorbed_by_an_opaque_piece_percent": 40, "daylight_through_a_10_nm_film_percent": 24, "width_of_hyperbolic_range_eV": 0.0, "absorption_of_a_small_sphere_in_water_um2_per_um3": {"400 to 700 nm": 15, "700 to 1350 nm": 5.2}, "mean_interband_ε2_from_800_to_2500_nm": 43}, "structure": {"cell": {"a": 4.594, "b": 17.692, "c": 9.362}, "sites": [["Ba", "4a", 0, 0, 0], ["Ba", "4c", 0, 0.201, 0.25], ["Pd", "4c", 0, 0.5611, 0.25], ["Ga", "4c", 0, 0.4148, 0.25], ["Ga", "8f", 0, 0.1852, 0.6113], ["Ga", "8f", 0, 0.3546, 0.5155]], "relaxed_in": "r²SCAN", "starting_structure": "a calculated one from the Alexandria database"}, "ground_state": {"method": "r²SCAN", "program": "dft", "energy_above_hull_meV_per_atom": 81, "magnetic_order": "none"}, "notes_on_the_results": {"notes": ["The free electrons' plasma energy is 2.86 eV (3.3 along a, 1.7 along b and 3.3 along c). The plasmon is given for light polarised along c, where the crystal conducts best. That polarisation's ε₁ first rises through zero at 0.32 eV, but with an ε₂ of 139 that is too damped to count as a plasmon. The lowest zero that is sharp, or has little loss, is the plasmon at 11.33 eV.", "For light polarised along c, the ε₂ of the transitions between bands is already over 1 at 0.3 eV, the lowest energy that is looked at, so no onset is given. A clear window, in which it stays under 1 just above the plasmon, is looked for only where the plasmon lies under 5 eV.", "At 633 nm, by axis, ε is 2.6 + 25i along a, −4.5 + 19i along b and −1.3 + 15i along c. Depending on the polarisation, it reflects 56% along a, 58% along b and 50% along c, a contrast of 7 points by the unrounded values.", "The absorption of a small sphere of it in water has no strong, clear peak between 0.5 and 5 eV, but rises to 100 μm² per μm³ by 5 eV. The sphere's plasmon needs ε₁ near −3.5 and a small ε₂.", "From 0.3 eV, the lowest energy that is looked at, to 3.10 eV, ε₁ is negative for one polarisation and positive for another. But to count as hyperbolic it has to be larger in size than ε₂ in both, and no such range is 0.05 eV wide. Within that stretch it comes nearest at 0.32 eV, where ε is −49 + 67i along a, 50 + 79i along b and 0.11 + 139i along c."]}, "run_times": {"this_property": ["r²SCAN single point with independent-particle optics (16 atoms, 160 k-points, 80-point k-mesh for the optics, 240 bands, k·p interpolation between the k-points): 4.8 min on 4 vCPUs (Intel Xeon)."]}}